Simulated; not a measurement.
{"formula": "Be", "space_group": "P6_3/mmc", "property": "relaxed structure and ground state", "method": {"name": "r²SCANh", "program": "dft", "in_general": "The crystal is relaxed with density functional theory in a plane-wave PAW code, using r²SCANh, a hybrid of r²SCAN with a tenth of exact exchange, with spin. DFT starts from a learned potential's guess (PET-MAD or PET-OMat) where that lies near the starting structure, and from the starting structure too where the guess goes far. A few collinear magnetic orders are tried wherever a moment survives, and the relaxation keeps the starting symmetry unless such an order lowers it. All this is at 0 K, for perfectly ordered crystals, without zero-point energy, spin–orbit coupling, a Hubbard U or long-range dispersion forces. Here r²SCAN relaxes each crystal first and searches its magnetic orders. r²SCANh then relaxes it again on a coarser k-mesh, and its energy is corrected to the usual mesh by the change that r²SCAN shows between the two. That leaves an error of about 2 meV per atom in an insulator, and up to 20 in a metal. Where both functionals give a crystal no moments and a gap of over 0.15 eV, and r²SCAN shows that the coarser mesh displaces its structure, that is corrected in the same way."}, "notes": ["r²SCANh began from r²SCAN's result, and ran on a coarser k-mesh. Its energy is corrected to the usual mesh by the change that r²SCAN shows between the two, which in a metal leaves it uncertain by 5 to 20 meV per atom."], "values": {"volume_Å3_per_atom": 7.9, "density_g_per_cm3": 1.89, "formation_energy_eV_per_atom": 0.0, "band_gap_eV": 0.0, "magnetic_order": "none"}, "structure": {"cell": {"a": 2.265, "c": 3.557}, "sites": [["Be", "2c", "1/3", "2/3", 0.25]], "relaxed_in": "r²SCANh", "starting_structure": "a measured one from the Crystallography Open Database", "before_relaxation": {"space_group": "P6_3/mmc", "cell": {"a": 2.285, "c": 3.584}, "sites": [["Be", "2c", "1/3", "2/3", 0.25]]}}, "measured": ["Measured at an unlisted temperature: a = 2.285 Å and c = 3.584 Å (Acta Crystallographica, Section B 40, 169, 1984; COD 9017314). The relaxed volume is 2.5% smaller."], "notes_on_the_results": {"notes": ["Relaxed Be: space group P6_3/mmc, 2 atoms in the primitive cell, 7.90 Å³ per atom, 1.89 g/cm³", "Neighbours: Be has 12 Be (6 at 2.21 and 6 at 2.27 Å) [anticuboctahedron].", "Formation energy: 0.000 eV per atom, from hcp Be (space group P6_3/mmc).", "Magnetism: no moments.", "r²SCAN had relaxed the crystal to 7.90 Å³ per atom.", "Band gap (r²SCANh): none, so it is a metal."]}, "run_times": {"this_calculation": ["r²SCAN single point, 3 runs (2 atoms): from 1 s (3,179 k-points) to 2 s (15,979 k-points) on 4 vCPUs, summing to 5 s.", "r²SCAN relaxation (2 atoms, 6,776 k-points, 5 steps): 5 s on 4 vCPUs (Intel Xeon 6975P-C).", "r²SCAN relaxation (2 atoms, 15,979 k-points, 4 steps): 8 s on one H100 GPU.", "r²SCANh relaxation (2 atoms, 3,179 k-points, 4 steps): 45 s on 16 vCPUs (AMD EPYC).", "Together these used 13 vCPU-minutes and 8 s of an H100."]}}